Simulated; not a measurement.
{"material": "amorphous Ta₀.₈Zr₀.₂O₂.₄ on InAs", "family": "amorphous insulators on silicon, germanium and other cubic channels", "design": {"channel": "InAs", "host": "Ta", "guest": "Zr", "share": 0.2, "nitrogen": 0}, "what": "one periodic stack of amorphous Ta₀.₈Zr₀.₂O₂.₄ and InAs(001), with two interfaces", "formula": "In48Ta36Zr9As40O120", "method": "A stack is periodic, with two abrupt interfaces on InAs(001), and has no native oxide, interlayer, hydrogen or fixed charge. Both of the channel's faces end in In. The insulator has just enough extra anions to take the electrons of the faces' cut bonds. The insulator was melted and quenched between the faces by the learned potential PET-MAD, with every mass set to 25 u, under restraints that keep the channel whole, its back bonds free of anions, the anions apart and the film unpolarised. Then r²SCAN relaxed it for up to about eight steps at one k-point, with the channel's inner planes held, and lined up the two sides by the potentials at their atoms. The insulator's edges are medians over 6 cells of the glass alone, which PET-MAD quenched and r²SCAN relaxed. They are from PBE0 with 1/ε∞ of exact exchange, in one snapshot of PET-MAD's zero-point and 300 K vibrations. The channel's edges are HSE06's at r²SCAN's lattice, with the valence edge raised as spin–orbit coupling raises r²SCAN's. The code is our DFT code, but for the channel's lattice and spin–orbit shift and the glass's ε∞, which are VASP's.", "check_against_measurements": {"summary": "This method failed its check, against internal photoemission from one group on 12 channels and photoemission from seven groups on silicon. Between channels, a change in the insulator's conduction edge over the channel's valence edge was 0.68 eV off (root mean square), where 0.5 was allowed and predicting no change gives 0.70. A change of insulator was 0.69 eV off for electrons, against 0.64, and 0.87 for holes, against 0.92. Without silica, both were about twice as far off as predicting no change. Against internal photoemission, the conduction edges of insulators other than silica lay 0.5 eV too low on silicon, on average, and 0.5 eV too high on germanium. Barriers for holes were 0.7 eV too high on average, and Al₂O₃'s and HfO₂'s on silicon 0.9 to 2.3 eV too high. Nine of the alloy channels weren't compared, SiGe among them. The channel's gap, which the barrier for electrons subtracts, is unchecked, as are the density, the permittivity and the bonds.", "properties": {}}, "caveats": ["The potential feels no long-range field, and it sets where the ions near the interface end up, and so the interface's dipole. Melting eight pairs again in r²SCAN moved their mean barriers by up to 0.7 eV, and the standard errors leave that out.", "A stack has a gap if r²SCAN gives it over 0.3 eV at its one k-point. The others are averaged in, and the mean is unsound if they are the majority.", "By our own rule, a cell is partly crystallised if its cations' strongest Bragg peak is over half a perfect crystal's. Glassy ones have 0.15 to 0.4 of it, and some lie between.", "The hybrid's gaps of these glasses can miss those of real films by about 2 eV either way. Silica's is 9.9 eV against a measured 8.9 (Afanas'ev and Stesmans, 2000)."], "this_stack": {"electron_barrier_ev": 2.587, "hole_barrier_ev": 2.739, "r2scan_gap_at_one_k_point_ev": 1.209}, "mean_of_all_stacks": {"electron_barrier_ev": 2.699, "hole_barrier_ev": 2.628, "percent_with_a_gap": 100.0}, "partly_crystallised": false, "strongest_bragg_peak_of_the_cations": 0.183, "mean_atom_of_the_channel_faces": {"bonds_to_insulator_anions": 2.562, "bonds_to_insulator_cations": 0.0, "bonds_along_the_face": 0.0, "share_with_under_four_bonds": 0.0}, "largest_force_left_ev_angstrom": 0.277, "quench_ps": 13.8, "structure_from_learned_potential": {"lattice_angstrom": [[12.219, 0.0, 0.0], [0.0, 12.219, 0.0], [0.0, 0.0, 33.156]], "sites_fractional": [["In", 0.0298, 0.0005, 0.4566], ["In", 0.2375, 0.2264, 0.4685], ["In", 0.9896, 0.5096, 0.449], ["In", 0.2331, 0.7423, 0.4763], ["In", 0.4199, 0.9893, 0.4552], ["In", 0.794, 0.2752, 0.4515], ["In", 0.5418, 0.5002, 0.4704], ["In", 0.7721, 0.806, 0.462], ["As", 0.1303, 0.3724, 0.4182], ["As", 0.3561, 0.1405, 0.4074], ["As", 0.1381, 0.8611, 0.4125], ["As", 0.3835, 0.6244, 0.4263], ["As", 0.6345, 0.3763, 0.4139], ["As", 0.8894, 0.119, 0.4124], ["As", 0.6091, 0.8884, 0.4174], ["As", 0.8569, 0.6429, 0.4116], ["In", 0.0072, 0.2541, 0.3679], ["In", 0.2442, 0.9947, 0.3655], ["In", 0.0001, 0.7519, 0.3678], ["In", 0.2596, 0.5052, 0.373], ["In", 0.5039, 0.2537, 0.3674], ["In", 0.7463, 0.9995, 0.3691], ["In", 0.4988, 0.7446, 0.3721], ["In", 0.7496, 0.5043, 0.3664], ["As", 0.125, 0.125, 0.3225], ["As", 0.375, 0.375, 0.3225], ["As", 0.125, 0.625, 0.3225], ["As", 0.375, 0.875, 0.3225], ["As", 0.625, 0.125, 0.3225], ["As", 0.875, 0.375, 0.3225], ["As", 0.625, 0.625, 0.3225], ["As", 0.875, 0.875, 0.3225], ["In", 0.0, 0.0, 0.2764], ["In", 0.25, 0.25, 0.2764], ["In", 0.0, 0.5, 0.2764], ["In", 0.25, 0.75, 0.2764], ["In", 0.5, 0.0, 0.2764], ["In", 0.75, 0.25, 0.2764], ["In", 0.5, 0.5, 0.2764], ["In", 0.75, 0.75, 0.2764], ["As", 0.125, 0.375, 0.2303], ["As", 0.375, 0.125, 0.2303], ["As", 0.125, 0.875, 0.2303], ["As", 0.375, 0.625, 0.2303], ["As", 0.625, 0.375, 0.2303], ["As", 0.875, 0.125, 0.2303], ["As", 0.625, 0.875, 0.2303], ["As", 0.875, 0.625, 0.2303], ["In", 0.0, 0.25, 0.1843], ["In", 0.25, 0.0, 0.1843], ["In", 0.0, 0.75, 0.1843], ["In", 0.25, 0.5, 0.1843], ["In", 0.5, 0.25, 0.1843], ["In", 0.75, 0.0, 0.1843], ["In", 0.5, 0.75, 0.1843], ["In", 0.75, 0.5, 0.1843], ["As", 0.125, 0.125, 0.1382], ["As", 0.375, 0.375, 0.1382], ["As", 0.125, 0.625, 0.1382], ["As", 0.375, 0.875, 0.1382], ["As", 0.625, 0.125, 0.1382], ["As", 0.875, 0.375, 0.1382], ["As", 0.625, 0.625, 0.1382], ["As", 0.875, 0.875, 0.1382], ["In", 0.9889, 0.0092, 0.0945], ["In", 0.2407, 0.2641, 0.0901], ["In", 0.005, 0.4975, 0.0904], ["In", 0.2509, 0.7509, 0.0935], ["In", 0.5002, 0.001, 0.0888], ["In", 0.7448, 0.252, 0.0922], ["In", 0.5028, 0.4963, 0.0917], ["In", 0.7491, 0.7499, 0.092], ["As", 0.1292, 0.3916, 0.0351], ["As", 0.3687, 0.1419, 0.0436], ["As", 0.1202, 0.8825, 0.0554], ["As", 0.3693, 0.6191, 0.0493], ["As", 0.627, 0.3757, 0.0425], ["As", 0.8632, 0.1247, 0.0465], ["As", 0.6334, 0.8748, 0.0429], ["As", 0.8852, 0.6323, 0.0471], ["In", 0.9847, 0.2539, 0.0015], ["In", 0.2076, 0.0348, 0.0096], ["In", 0.0185, 0.7613, 0.0008], ["In", 0.2574, 0.5474, 0.9855], ["In", 0.4756, 0.2803, 0.9952], ["In", 0.7849, 0.9732, 0.9954], ["In", 0.4942, 0.7453, 0.0052], ["In", 0.7695, 0.5025, 0.0015], ["O", 0.9816, 0.835, 0.8262], ["O", 0.3754, 0.6744, 0.6784], ["O", 0.644, 0.3146, 0.6645], ["Ta", 0.3077, 0.9862, 0.5386], ["O", 0.302, 0.8453, 0.5644], ["Ta", 0.6414, 0.2403, 0.5413], ["O", 0.0215, 0.6511, 0.8796], ["O", 0.2985, 0.6389, 0.5218], ["O", 0.7151, 0.2285, 0.796], ["Ta", 0.034, 0.7503, 0.7807], ["Ta", 0.0571, 0.0292, 0.7511], ["O", 0.8045, 0.6379, 0.8632], ["O", 0.9363, 0.63, 0.7919], ["Ta", 0.1839, 0.3711, 0.68], ["O", 0.4742, 0.2655, 0.5767], ["Ta", 0.8189, 0.9012, 0.7229], ["O", 0.3645, 0.9556, 0.7994], ["O", 0.7778, 0.5287, 0.9384], ["O", 0.7262, 0.9002, 0.5865], ["O", 0.7415, 0.3667, 0.5601], ["O", 0.5475, 0.3328, 0.5094], ["O", 0.8693, 0.0666, 0.9394], ["O", 0.3726, 0.0706, 0.5822], ["O", 0.7245, 0.4274, 0.846], ["O", 0.3949, 0.9834, 0.7107], ["O", 0.5103, 0.8261, 0.666], ["O", 0.7193, 0.936, 0.5081], ["O", 0.1456, 0.3969, 0.6223], ["O", 0.9485, 0.5666, 0.5337], ["Ta", 0.6375, 0.8794, 0.6358], ["Ta", 0.0106, 0.0049, 0.9395], ["O", 0.9157, 0.0566, 0.5473], ["O", 0.9396, 0.8768, 0.4881], ["O", 0.352, 0.9145, 0.9145], ["O", 0.5762, 0.0839, 0.8813], ["Ta", 0.3608, 0.6623, 0.8863], ["Ta", 0.0095, 0.0609, 0.6544], ["O", 0.1649, 0.3351, 0.7373], ["O", 0.538, 0.1731, 0.7295], ["O", 0.2636, 0.8769, 0.6419], ["O", 0.8864, 0.7889, 0.7467], ["O", 0.7409, 0.2017, 0.5036], ["O", 0.0499, 0.9348, 0.6302], ["Ta", 0.4208, 0.053, 0.7621], ["O", 0.4672, 0.1817, 0.6523], ["O", 0.3901, 0.6986, 0.9452], ["Zr", 0.4876, 0.3109, 0.6957], ["O", 0.9412, 0.9089, 0.9827], ["O", 0.0623, 0.2482, 0.8231], ["O", 0.3283, 0.5494, 0.8473], ["O", 0.5563, 0.0526, 0.789], ["O", 0.0905, 0.1409, 0.4895], ["O", 0.1262, 0.7823, 0.5277], ["O", 0.2717, 0.7974, 0.724], ["Zr", 0.7517, 0.4353, 0.628], ["O", 0.1895, 0.9164, 0.8531], ["O", 0.103, 0.6645, 0.735], ["Ta", 0.8282, 0.552, 0.8163], ["O", 0.8027, 0.0428, 0.8604], ["Zr", 0.2016, 0.2521, 0.7848], ["Ta", 0.7157, 0.0691, 0.9067], ["O", 0.3602, 0.8631, 0.9973], ["O", 0.6335, 0.723, 0.6215], ["O", 0.314, 0.3431, 0.5079], ["O", 0.6187, 0.6626, 0.7033], ["Ta", 0.5948, 0.9191, 0.5423], ["O", 0.0163, 0.8677, 0.908], ["O", 0.2237, 0.7407, 0.8987], ["O", 0.9324, 0.6842, 0.9547], ["O", 0.2845, 0.9067, 0.4829], ["Ta", 0.5321, 0.5128, 0.9443], ["O", 0.7501, 0.8595, 0.675], ["Ta", 0.3581, 0.8519, 0.6822], ["Ta", 0.085, 0.7879, 0.8669], ["O", 0.9186, 0.4292, 0.816], ["O", 0.3245, 0.469, 0.5813], ["O", 0.5234, 0.4817, 0.809], ["O", 0.5367, 0.2764, 0.8442], ["O", 0.1654, 0.0916, 0.7814], ["O", 0.7506, 0.1585, 0.7101], ["Ta", 0.6679, 0.1273, 0.758], ["O", 0.9376, 0.4567, 0.8996], ["O", 0.0395, 0.071, 0.8875], ["O", 0.1866, 0.68, 0.6012], ["O", 0.057, 0.1605, 0.6143], ["O", 0.1044, 0.0895, 0.6996], ["O", 0.6595, 0.1966, 0.5997], ["Ta", 0.8955, 0.6069, 0.9103], ["O", 0.3263, 0.3208, 0.6752], ["O", 0.7568, 0.5658, 0.5808], ["Zr", 0.8553, 0.908, 0.5471], ["O", 0.3672, 0.3245, 0.8918], ["O", 0.5971, 0.6092, 0.9807], ["O", 0.0755, 0.1186, 0.9761], ["Zr", 0.047, 0.1421, 0.5498], ["Ta", 0.6272, 0.3591, 0.8124], ["O", 0.6265, 0.3796, 0.7502], ["Ta", 0.3787, 0.4662, 0.7933], ["Ta", 0.2751, 0.8228, 0.9541], ["Ta", 0.5246, 0.6353, 0.6581], ["O", 0.8946, 0.2641, 0.8747], ["O", 0.588, 0.7652, 0.539], ["O", 0.4664, 0.9411, 0.5136], ["O", 0.5201, 0.4917, 0.6924], ["Ta", 0.9857, 0.7154, 0.5188], ["O", 0.3467, 0.1804, 0.7686], ["O", 0.862, 0.3484, 0.9723], ["O", 0.401, 0.7826, 0.8546], ["O", 0.4061, 0.3826, 0.749], ["O", 0.8575, 0.0795, 0.6424], ["O", 0.6879, 0.5533, 0.5067], ["O", 0.4176, 0.4406, 0.9727], ["Ta", 0.2494, 0.4193, 0.8801], ["O", 0.3207, 0.5889, 0.7645], ["O", 0.8378, 0.2851, 0.6334], ["O", 0.8256, 0.7397, 0.5174], ["O", 0.1638, 0.9353, 0.9582], ["O", 0.0385, 0.3008, 0.6738], ["O", 0.943, 0.073, 0.7854], ["O", 0.2634, 0.5276, 0.9206], ["O", 0.7281, 0.9796, 0.7572], ["O", 0.1301, 0.4667, 0.8416], ["Zr", 0.7919, 0.3577, 0.9183], ["O", 0.3232, 0.1086, 0.5021], ["Ta", 0.8094, 0.49, 0.532], ["O", 0.6212, 0.3981, 0.9323], ["Ta", 0.2456, 0.6419, 0.7205], ["O", 0.5823, 0.0937, 0.5451], ["Ta", 0.3099, 0.6239, 0.5759], ["O", 0.682, 0.9641, 0.9454], ["O", 0.588, 0.5217, 0.6219], ["Ta", 0.46, 0.1907, 0.8879], ["O", 0.1494, 0.7197, 0.8149], ["O", 0.7151, 0.214, 0.9228], ["O", 0.9713, 0.8064, 0.5704], ["O", 0.0065, 0.2977, 0.5608], ["O", 0.209, 0.5227, 0.6864], ["O", 0.9323, 0.991, 0.7071], ["O", 0.864, 0.4124, 0.4833], ["O", 0.0864, 0.8831, 0.7536], ["O", 0.1583, 0.0053, 0.5569], ["O", 0.2949, 0.355, 0.8204], ["Zr", 0.1474, 0.8414, 0.5891], ["Ta", 0.0039, 0.3383, 0.6177], ["O", 0.5264, 0.9415, 0.5966], ["O", 0.1324, 0.3332, 0.8987], ["O", 0.1782, 0.7071, 0.9791], ["O", 0.4458, 0.6633, 0.6003], ["Ta", 0.3342, 0.9343, 0.8581], ["Ta", 0.5076, 0.1139, 0.606], ["O", 0.4982, 0.5808, 0.8953], ["Ta", 0.4137, 0.38, 0.5462], ["Zr", 0.6022, 0.6211, 0.5675], ["Ta", 0.6599, 0.517, 0.7235], ["O", 0.4908, 0.5191, 0.5344], ["O", 0.0628, 0.6557, 0.4724], ["O", 0.7665, 0.4946, 0.6857], ["O", 0.4688, 0.1887, 0.9433], ["Ta", 0.0186, 0.3702, 0.8569], ["O", 0.9143, 0.4632, 0.616], ["O", 0.7242, 0.5631, 0.7739], ["O", 0.3572, 0.0936, 0.8659], ["Ta", 0.7348, 0.1778, 0.6529], ["Zr", 0.9403, 0.1213, 0.8458], ["O", 0.6328, 0.0422, 0.6476]]}, "structure_after_r2scan": {"lattice_angstrom": [[12.219, 0.0, 0.0], [0.0, 12.219, 0.0], [0.0, 0.0, 33.156]], "sites_fractional": [["In", 0.0231, 0.0002, 0.4513], ["In", 0.2365, 0.227, 0.4703], ["In", 0.9982, 0.5136, 0.452], ["In", 0.243, 0.74, 0.4729], ["In", 0.442, 0.9632, 0.4531], ["In", 0.7909, 0.2739, 0.4518], ["In", 0.541, 0.4982, 0.468], ["In", 0.7347, 0.7531, 0.4691], ["As", 0.1311, 0.3714, 0.4194], ["As", 0.3666, 0.1334, 0.4154], ["As", 0.1457, 0.8654, 0.4117], ["As", 0.3842, 0.6186, 0.4242], ["As", 0.6345, 0.3755, 0.4128], ["As", 0.8811, 0.1183, 0.411], ["As", 0.6115, 0.8662, 0.4179], ["As", 0.8619, 0.6417, 0.4129], ["In", 0.0059, 0.254, 0.3686], ["In", 0.251, 0.0033, 0.3669], ["In", 0.003, 0.7545, 0.3688], ["In", 0.2558, 0.5023, 0.3722], ["In", 0.5009, 0.2511, 0.3688], ["In", 0.7435, 0.9954, 0.3692], ["In", 0.4919, 0.7378, 0.3696], ["In", 0.7527, 0.5057, 0.3671], ["As", 0.125, 0.125, 0.3225], ["As", 0.375, 0.375, 0.3225], ["As", 0.125, 0.625, 0.3225], ["As", 0.375, 0.875, 0.3225], ["As", 0.625, 0.125, 0.3225], ["As", 0.875, 0.375, 0.3225], ["As", 0.625, 0.625, 0.3225], ["As", 0.875, 0.875, 0.3225], ["In", 0.0, 0.0, 0.2764], ["In", 0.25, 0.25, 0.2764], ["In", 0.0, 0.5, 0.2764], ["In", 0.25, 0.75, 0.2764], ["In", 0.5, 0.0, 0.2764], ["In", 0.75, 0.25, 0.2764], ["In", 0.5, 0.5, 0.2764], ["In", 0.75, 0.75, 0.2764], ["As", 0.125, 0.375, 0.2303], ["As", 0.375, 0.125, 0.2303], ["As", 0.125, 0.875, 0.2303], ["As", 0.375, 0.625, 0.2303], ["As", 0.625, 0.375, 0.2303], ["As", 0.875, 0.125, 0.2303], ["As", 0.625, 0.875, 0.2303], ["As", 0.875, 0.625, 0.2303], ["In", 0.0, 0.25, 0.1843], ["In", 0.25, 0.0, 0.1843], ["In", 0.0, 0.75, 0.1843], ["In", 0.25, 0.5, 0.1843], ["In", 0.5, 0.25, 0.1843], ["In", 0.75, 0.0, 0.1843], ["In", 0.5, 0.75, 0.1843], ["In", 0.75, 0.5, 0.1843], ["As", 0.125, 0.125, 0.1382], ["As", 0.375, 0.375, 0.1382], ["As", 0.125, 0.625, 0.1382], ["As", 0.375, 0.875, 0.1382], ["As", 0.625, 0.125, 0.1382], ["As", 0.875, 0.375, 0.1382], ["As", 0.625, 0.625, 0.1382], ["As", 0.875, 0.875, 0.1382], ["In", 0.991, 0.0061, 0.0941], ["In", 0.2465, 0.2583, 0.0899], ["In", 0.005, 0.4961, 0.0902], ["In", 0.2516, 0.7501, 0.0932], ["In", 0.5016, 0.9991, 0.0889], ["In", 0.7492, 0.249, 0.092], ["In", 0.5069, 0.4914, 0.0916], ["In", 0.748, 0.7528, 0.0913], ["As", 0.1322, 0.3856, 0.0369], ["As", 0.3717, 0.1333, 0.0431], ["As", 0.1114, 0.8697, 0.0552], ["As", 0.3714, 0.6146, 0.0508], ["As", 0.6338, 0.3733, 0.0426], ["As", 0.8654, 0.1203, 0.0461], ["As", 0.6334, 0.8774, 0.0405], ["As", 0.8857, 0.6339, 0.0469], ["In", 0.9972, 0.2419, 0.0023], ["In", 0.2119, 0.0164, 0.0122], ["In", 0.0103, 0.7537, 0.996], ["In", 0.2568, 0.5344, 0.9896], ["In", 0.4854, 0.2706, 0.9965], ["In", 0.787, 0.9762, 0.9917], ["In", 0.4912, 0.7439, 0.0065], ["In", 0.7544, 0.5235, 0.0012], ["O", 0.9876, 0.8378, 0.8224], ["O", 0.373, 0.6323, 0.6724], ["O", 0.6566, 0.2925, 0.6805], ["Ta", 0.3113, 0.9751, 0.541], ["O", 0.3132, 0.8277, 0.5676], ["Ta", 0.6437, 0.2548, 0.5408], ["O", 0.0195, 0.6531, 0.8784], ["O", 0.3139, 0.6422, 0.5175], ["O", 0.6968, 0.2149, 0.7936], ["Ta", 0.0389, 0.7557, 0.7744], ["Ta", 0.0957, 0.0343, 0.7472], ["O", 0.8037, 0.6241, 0.8557], ["O", 0.9277, 0.6438, 0.7834], ["Ta", 0.1735, 0.3405, 0.6843], ["O", 0.4691, 0.2662, 0.5743], ["Ta", 0.8315, 0.9403, 0.7202], ["O", 0.3692, 0.9438, 0.806], ["O", 0.7844, 0.5193, 0.9383], ["O", 0.7302, 0.8995, 0.5867], ["O", 0.7435, 0.3815, 0.5489], ["O", 0.545, 0.3359, 0.508], ["O", 0.877, 0.0654, 0.9378], ["O", 0.3728, 0.0602, 0.5865], ["O", 0.7321, 0.4222, 0.8352], ["O", 0.368, 0.0056, 0.7146], ["O", 0.5041, 0.8555, 0.6684], ["O", 0.7271, 0.9414, 0.5088], ["O", 0.1357, 0.3902, 0.6275], ["O", 0.9571, 0.5718, 0.5204], ["Ta", 0.6357, 0.8746, 0.6356], ["Ta", 0.0166, 0.0008, 0.939], ["O", 0.9385, 0.0515, 0.5435], ["O", 0.9641, 0.8754, 0.4908], ["O", 0.3512, 0.9059, 0.9211], ["O", 0.583, 0.0785, 0.8755], ["Ta", 0.3689, 0.6593, 0.8902], ["Ta", 0.0224, 0.0739, 0.6547], ["O", 0.1452, 0.3014, 0.7394], ["O", 0.5224, 0.1574, 0.734], ["O", 0.2558, 0.8814, 0.6425], ["O", 0.9096, 0.8238, 0.7376], ["O", 0.7333, 0.1981, 0.5028], ["O", 0.0431, 0.9364, 0.6331], ["Ta", 0.4067, 0.0522, 0.7697], ["O", 0.4727, 0.1891, 0.6516], ["O", 0.3953, 0.6953, 0.9489], ["Zr", 0.4799, 0.2922, 0.7003], ["O", 0.9408, 0.9062, 0.9817], ["O", 0.0948, 0.2539, 0.8253], ["O", 0.3347, 0.5526, 0.8496], ["O", 0.5549, 0.0056, 0.7814], ["O", 0.0814, 0.1412, 0.4808], ["O", 0.1403, 0.7686, 0.5317], ["O", 0.3012, 0.7824, 0.7199], ["Zr", 0.7599, 0.4201, 0.6149], ["O", 0.1966, 0.9091, 0.8553], ["O", 0.1127, 0.6766, 0.729], ["Ta", 0.8342, 0.544, 0.8072], ["O", 0.8223, 0.0435, 0.8573], ["Zr", 0.2349, 0.2546, 0.7859], ["Ta", 0.7231, 0.0649, 0.9005], ["O", 0.3454, 0.8523, 0.0023], ["O", 0.6301, 0.7218, 0.6241], ["O", 0.3161, 0.3507, 0.5072], ["O", 0.6123, 0.6243, 0.6984], ["Ta", 0.6044, 0.9295, 0.5429], ["O", 0.0205, 0.8675, 0.9051], ["O", 0.2278, 0.7318, 0.8995], ["O", 0.9133, 0.6918, 0.9487], ["O", 0.3044, 0.902, 0.4867], ["Ta", 0.5342, 0.4997, 0.9471], ["O", 0.739, 0.8849, 0.6783], ["Ta", 0.3548, 0.8801, 0.683], ["Ta", 0.0862, 0.7866, 0.8629], ["O", 0.9389, 0.4365, 0.812], ["O", 0.331, 0.4896, 0.5779], ["O", 0.5201, 0.4804, 0.8066], ["O", 0.5458, 0.2863, 0.8509], ["O", 0.2285, 0.0926, 0.7688], ["O", 0.7359, 0.1044, 0.7082], ["Ta", 0.6585, 0.1019, 0.759], ["O", 0.9415, 0.4567, 0.8975], ["O", 0.0587, 0.0738, 0.8897], ["O", 0.1875, 0.6771, 0.6039], ["O", 0.0632, 0.1496, 0.6068], ["O", 0.1423, 0.0723, 0.6929], ["O", 0.6689, 0.2522, 0.6021], ["Ta", 0.8894, 0.605, 0.905], ["O", 0.3136, 0.2895, 0.6816], ["O", 0.7573, 0.5716, 0.575], ["Zr", 0.8627, 0.9113, 0.5464], ["O", 0.3683, 0.313, 0.8966], ["O", 0.5995, 0.6018, 0.9826], ["O", 0.0855, 0.107, 0.9778], ["Zr", 0.081, 0.1287, 0.543], ["Ta", 0.621, 0.3522, 0.8096], ["O", 0.5961, 0.3657, 0.7487], ["Ta", 0.3727, 0.4753, 0.797], ["Ta", 0.2689, 0.8092, 0.9565], ["Ta", 0.5165, 0.6007, 0.6533], ["O", 0.9098, 0.2645, 0.8716], ["O", 0.5893, 0.775, 0.5342], ["O", 0.4745, 0.976, 0.516], ["O", 0.5131, 0.4565, 0.684], ["Ta", 0.0006, 0.7319, 0.5134], ["O", 0.3896, 0.181, 0.7978], ["O", 0.8817, 0.3233, 0.9679], ["O", 0.4172, 0.7804, 0.8612], ["O", 0.3652, 0.3649, 0.7565], ["O", 0.8643, 0.0815, 0.647], ["O", 0.6932, 0.5817, 0.4967], ["O", 0.4218, 0.4289, 0.9768], ["Ta", 0.2534, 0.4141, 0.8852], ["O", 0.3189, 0.5889, 0.7628], ["O", 0.8503, 0.2831, 0.6335], ["O", 0.8314, 0.7438, 0.5198], ["O", 0.158, 0.9187, 0.9606], ["O", 0.0399, 0.254, 0.6687], ["O", 0.0026, 0.0813, 0.7885], ["O", 0.2759, 0.5227, 0.9251], ["O", 0.7597, 0.9785, 0.7674], ["O", 0.1378, 0.4776, 0.8485], ["Zr", 0.8065, 0.3503, 0.9195], ["O", 0.264, 0.1156, 0.5197], ["Ta", 0.8135, 0.5126, 0.524], ["O", 0.6293, 0.3889, 0.9382], ["Ta", 0.2521, 0.6282, 0.7149], ["O", 0.6041, 0.1021, 0.555], ["Ta", 0.3124, 0.6557, 0.5724], ["O", 0.6903, 0.9624, 0.9405], ["O", 0.5898, 0.507, 0.6141], ["Ta", 0.4679, 0.186, 0.8893], ["O", 0.1453, 0.7133, 0.8114], ["O", 0.723, 0.2085, 0.9164], ["O", 0.9755, 0.8042, 0.57], ["O", 0.0429, 0.2871, 0.5548], ["O", 0.1985, 0.4914, 0.696], ["O", 0.9555, 0.0317, 0.7127], ["O", 0.8583, 0.4145, 0.4803], ["O", 0.1155, 0.8887, 0.7539], ["O", 0.1617, 0.9768, 0.561], ["O", 0.2956, 0.3647, 0.8273], ["Zr", 0.1375, 0.8362, 0.5946], ["Ta", 0.0105, 0.3188, 0.61], ["O", 0.5301, 0.9375, 0.596], ["O", 0.1332, 0.3344, 0.9024], ["O", 0.1716, 0.691, 0.9797], ["O", 0.4545, 0.6619, 0.5982], ["Ta", 0.3413, 0.9273, 0.8642], ["Ta", 0.5046, 0.1211, 0.6039], ["O", 0.5021, 0.5689, 0.8986], ["Ta", 0.4123, 0.3919, 0.5459], ["Zr", 0.6024, 0.6307, 0.5649], ["Ta", 0.6638, 0.479, 0.7128], ["O", 0.5042, 0.5238, 0.5317], ["O", 0.0796, 0.667, 0.4681], ["O", 0.7694, 0.4768, 0.6733], ["O", 0.4905, 0.1805, 0.9437], ["Ta", 0.0294, 0.3731, 0.8556], ["O", 0.9175, 0.4423, 0.5975], ["O", 0.7409, 0.5238, 0.7606], ["O", 0.361, 0.0827, 0.874], ["Ta", 0.7374, 0.1772, 0.653], ["Zr", 0.9639, 0.1208, 0.8464], ["O", 0.6378, 0.0598, 0.6369]]}, "definitions": "The barrier for holes is the channel's valence edge less the insulator's, and that for electrons is the insulator's conduction edge less the channel's. By our own rule, the glass's valence edge passes over one filled level for every 20 anions, which in oxides usually puts it 0.2 to 0.7 eV under the highest, and with nitrogen can put it further. Its conduction edge passes over up to as many empty levels that are spread over fewer than ten atoms.", "run_times": ["r²SCAN and HSE06 on the channel's crystal in our DFT code (8 atoms): 52 s on 16 vCPUs (AMD EPYC).", "melt, quench and vibrations of the glass with PET-MAD, 6 runs (102 atoms): 1,715 to 2,335 s each on 4 vCPUs (AMD EPYC).", "r²SCAN relaxation of the glass in our DFT code, 6 runs (102 atoms): 155 to 706 s each on 16 vCPUs (AMD EPYC, Intel Xeon).", "levels of the glass in our DFT code, once with HSE06 and twice with dielectric-dependent PBE0, 6 runs (102 atoms): 249 to 494 s each on 16 vCPUs (AMD EPYC, Intel Xeon).", "melt and quench of the insulator on the channel with PET-MAD, 10 runs (253 atoms): 790 to 1,786 s each on 16 vCPUs (AMD EPYC, Intel Xeon).", "r²SCAN relaxation of the stack in our DFT code, 10 runs (253 atoms): 319 to 765 s each on 16 vCPUs (AMD EPYC, Intel Xeon)."]}